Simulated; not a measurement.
{"formula": "La2CuRhO6", "space_group": "P-1", "property": "relaxed structure and formation energy", "method": {"name": "r²SCAN+U (U = 3 eV on Cu)", "program": "dft", "known_error": "On oxides, oxysalts and halides of mono- and divalent Cu in our tests, each left out of the fit of its elements' energies, it missed measured formation enthalpies by 0.02 eV per atom on average. Its competing phases and elements may have used any of our builds. Put on one zero, their energies agreed within 0.13 meV per atom in nine of ten, but about one magnetic run in fifty ended in another state."}, "notes": ["A learned potential took the relaxation's first steps, and DFT finished it. No distortion of lower symmetry was looked for, except any that an order of spins or orbitals brings, so the crystal may be unstable against one.", "The hull is built from a list of measured and predicted phases of these elements, in the same method. Most of those were relaxed by a learned potential and then loosely by DFT, which in a few left the potential's cell as it was.", "The energies of the metals with a U, and of O₂, F₂ and Cl₂, each have a shift that is fitted to measured formation enthalpies.", "A label such as La1 counts that element's sites, in the structure's order.", "The formation energy is relative to double hcp La, Cu's fitted energy, fcc Rh and O₂'s fitted energy.", "The calculation leaves out spin–orbit coupling, which is strong on Rh, and can change or remove the moments, and with them the order and any gap.", "r²SCAN+U can choose the wrong magnetic order, or give one to a crystal that really has none.", "With a U, an order of the d orbitals can distort a crystal far more than it really does."], "caution": "Some of these results are doubtful; see the notes after them.", "structure": {"cell": {"a": 5.592, "b": 5.754, "c": 7.746, "alpha": 89.8, "beta": 89.98, "gamma": 87.17}, "sites": [["La", "2i", 0.0071, 0.5578, 0.2505], ["La", "2i", 0.4864, 0.0549, 0.2521], ["Cu", "1a", 0, 0, 0], ["Cu", "1h", 0.5, 0.5, 0.5], ["Rh", "1b", 0, 0, 0.5], ["Rh", "1e", 0.5, 0.5, 0], ["O", "2i", 0.0874, 0.0187, 0.7524], ["O", "2i", 0.1814, 0.2786, 0.4548], ["O", "2i", 0.2194, 0.312, 0.0438], ["O", "2i", 0.2979, 0.7917, 0.0488], ["O", "2i", 0.3036, 0.7978, 0.4542], ["O", "2i", 0.4102, 0.5252, 0.7457]], "relaxed_in": "r²SCAN+U (U = 3 eV on Cu)", "before_relaxation": {"source": "a calculated one from the Materials Project", "space_group": "P2_1/c", "cell": {"a": 5.614, "b": 5.847, "c": 9.598, "beta": 125.58}, "sites": [["La", "4e", 0.2635, 0.0619, 0.7497], ["Cu", "2a", 0, 0, 0], ["Rh", "2d", 0.5, 0, 0.5], ["O", "4e", 0.152, 0.0287, 0.2478], ["O", "4e", 0.2526, 0.695, 0.0486], ["O", "4e", 0.3597, 0.2095, 0.0505]]}}, "values": {"formation_energy_eV_per_atom": -2.398, "energy_above_hull_meV_per_atom": 5, "band_gap_eV": 0.0, "states_at_fermi_level_per_eV_per_atom": 0.14, "unenhanced_sommerfeld_coefficient_mJ_per_K2_per_mol_of_atoms": 0.33, "density_g_per_cm3": 7.21, "volume_Å3_per_atom": 12.45, "magnetic_order": "ferromagnetic", "kind_of_order_is_decided_in_this_method": true, "net_moment_μB_per_formula_unit": 2.0, "dimensions_of_bonding": 3, "is_polar": false, "nearest_neighbours_Å": {"Cu–O": 1.97, "Rh–O": 1.97, "La–O": 2.4}, "neighbours": {"La1 and La2": "8 O at 2.40 to 2.79 Å [1 more O at 3.26 to 3.27 Å]", "Cu1": "6 O (2 at 1.98, 2 at 2.04 and 2 at 2.25 Å) [CuO₆ octahedron, uneven bonds]", "Cu2": "6 O (2 at 1.97, 2 at 2.02 and 2 at 2.27 Å) [CuO₆ octahedron, uneven bonds]", "Rh1 and Rh2": "6 O at 1.97 to 2.04 Å [RhO₆ octahedron]", "O1 and O6": "1 Cu at 1.97 to 1.98 Å, 1 Rh at 2.02 to 2.04 Å (Cu–O–Rh 150 to 151°) and 2 La at 2.40 to 2.51 Å", "O2, O3 and O4": "1 Rh at 1.97 to 2.01 Å, 1 Cu at 2.04 to 2.27 Å and 3 La at 2.41 to 2.79 Å", "O5": "1 Cu at 2.02 Å, 1 Rh at 2.04 Å (Cu–O–Rh 149°) and 3 La (1 at 2.41 and 2 at 2.72 Å)"}, "shortest_distances_of_other_pairs_Å": {"La–Cu": 3.19, "La–Rh": 3.2, "La–La": 3.85, "Cu–Rh": 3.87}, "lowest_mixture_of_other_formulas": [{"formula": "La5Rh2O12", "space_group": "C2/m", "share_of_atoms": 0.633, "formation_energy_eV_per_atom": -2.885, "structure_is_from": "Alexandria"}, {"formula": "CuO", "space_group": "C2/c", "share_of_atoms": 0.2, "formation_energy_eV_per_atom": -0.813, "structure_is_from": "the Materials Project"}, {"formula": "LaRhO3", "space_group": "Pnma", "share_of_atoms": 0.167, "formation_energy_eV_per_atom": -2.478, "structure_is_from": "the Materials Project"}], "energy_above_that_mixture_meV_per_atom": 5}, "notes_on_the_results": {"notes": ["The states at the Fermi level are averaged over about 0.1 eV. Its bands overlap so little that this average may be what gives it most of them, so they and the Sommerfeld coefficient are only rough.", "The crystal's relaxation began in space group P2_1/c with 20 atoms in the primitive cell, and didn't keep that symmetry.", "Through its 8 O, each La shares faces with 1 Cu and 1 Rh, edges with 4 La, 2 Cu and 2 Rh, and corners with 6 La, 1 Cu and 1 Rh. Through its 6 O, each Cu shares faces with 2 La, edges with 4 La, and corners with 2 La and 6 Rh. Through its 6 O, each Rh shares faces with 2 La, edges with 4 La, and corners with 2 La and 6 Cu.", "Another structure of this formula, one built by analogy with a form of La₂CuSnO₆, in space group P2_1/m, lies 4 meV per atom below the crystal, which counts as a tie, and has nearly the same volume.", "Occupations of the d shells' natural orbitals, out of 1 for each spin, with U = 3 eV on Cu: Cu1, majority 1.00 × 2, 0.99 × 2, 0.98 and minority 1.00, 0.99 × 2, 0.96, 0.39; Cu2, majority 1.00 × 3, 0.98 × 2 and minority 0.99 × 3, 0.96, 0.39.", "The electrons with a U may settle in several states, and this is the lowest that a search found in this cell. The orbitals with a U have less symmetry than the starting structure, and the atoms were free to follow.", "Any gap is under 0.05 eV, as the valence and conduction bands touch or nearly do. They are at most 0.04 eV apart.", "The crystal comes out as a metal with its U, which suits insulators: a U favours moments, and an order of charges or orbitals that would open a gap can be missed."]}, "run_times": {"relaxation_and_ground_state": ["The learned potential PET-MAD, first guess at the structure, which DFT may not use (20 atoms): 13 s on 4 vCPUs (AMD EPYC).", "r²SCAN+U single point, 3 runs (20 atoms): from 19 s (36 k-points, spin-polarised) to 23 s (96 k-points, light settings) on 4 vCPUs (AMD EPYC), summing to 61 s.", "r²SCAN+U single point, 34 runs (spin-polarised): from 11 s (20 atoms, 36 k-points) to 11 min (80 atoms, 128 k-points) on 16 vCPUs (AMD EPYC), summing to 42 min.", "r²SCAN+U search for the lowest filling of the orbitals, 2 runs (20 atoms, 12 k-points, spin-polarised, light settings): 81 to 84 s each on 4 vCPUs (AMD EPYC).", "r²SCAN+U search for the lowest filling of the orbitals (80 atoms, 4 k-points, spin-polarised, light settings): 70 s on 16 vCPUs (AMD EPYC).", "r²SCAN+U relaxation, 9 runs (spin-polarised): from 35 s (20 atoms, 72 k-points, 6 steps) to 17 min (80 atoms, 100 k-points, 6 steps) on 16 vCPUs (AMD EPYC), summing to 41 min.", "r²SCAN+U relaxation (80 atoms, 128 k-points, spin-polarised, 2 steps): 6.2 min on 32 vCPUs (AMD EPYC).", "r²SCAN+U single point, 3 runs (spin-polarised, light settings): from 27 s (20 atoms, 96 k-points) to 4.8 min (80 atoms, 24 k-points) on 16 vCPUs (AMD EPYC), summing to 6.2 min.", "r²SCAN+U single point with band energies, 5 runs (20 atoms, 360 k-points, spin-polarised): from 72 s (bands at 15 k-points) to 2.2 min (bands at 456 k-points) on 16 vCPUs (AMD EPYC), summing to 7.6 min.", "Together these used 30 vCPU-hours."]}}